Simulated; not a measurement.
{"material": "amorphous SiO₂/largely crystalline HfO₂ with an oxide layer of 75% Na and 25% Ga", "family": "dipole layers between amorphous silica and largely crystalline hafnia", "design": {"dopant": "Ga", "codopant": "Na", "share": 75}, "added_cations_1e14_per_cm2": {"Ga": 1.81, "Na": 5.44}, "method": "Learned potentials made this structure. NEP89 quenched the two films, and PET-MAD relaxed them, and then, with every mass set to 25 u, melted the middle of the stack at 5000 K, held it at 3200 K for 4.5 ps, cooled it to 1400 K in 9 ps and then to 100 K, and relaxed it. r²SCAN at 500 eV (PAW, Γ point, dipole correction) then relaxed it for up to 12 steps, towards 0.12 eV/Å. Atoms tagged 0 stayed where the potentials put them, and those tagged 2 moved as one body. The undoped stacks' and crystalline oxides' values were calculated beforehand in the DFT code, with the same PAW files. A threshold shift is the vacuum step of a blank, which is the same stack with a layer of HfO₂, less this stack's.", "check_against_measurements": "This method missed its check: for six elements, differences between mean shifts were 0.32 V off, where 0.25 was allowed and predicting no change gives 0.44. That supports a large change's direction, and not its size. The other quantities are unchecked. No measured shift was compared for Ga. No measured shift was compared for Na.", "limits": "There is no silicon channel, gate metal or fixed charge, and the layer was put at the interface by hand. The potentials have no explicit long-range electrostatics. PET-MAD's energies favour large dipoles more than r²SCAN's do, so it probably exaggerates differences between layers. The slab's free faces can set its gap. The melt's height is fixed by an assumed volume for each oxide, which the added thickness mostly repeats.", "note": "This is one small glass. Its step scatters from glass to glass by 0.6 to 1.2 V, depending on the layer, so only the mean of many is a prediction. A state's shares are as the DFT code divides it among the atoms, and another division would give other shares.", "zero_of_the_shifts": "The blank only adds HfO₂ to HfO₂, which should shift nothing, yet its vacuum step lies 0.26 ± 0.05 V from that of the stack with no layer, for an unknown cause. So the zero of these shifts is unsure by about that much, and those from the blank were mostly more negative than the measured ones.", "threshold_shift_of_all_cells_V": {"mean": -1.174, "standard_error": 0.081, "cells": 125, "mean_from_the_stack_with_no_layer": -0.91}, "r2SCAN": {"vacuum_step_hafnia_less_silica_eV": -0.024, "slab_gap_eV": 4.14, "highest_filled_state_shares": {"O": 0.95, "Si": 0.02, "Hf": 0.02, "Ga": 0.01, "Na": 0.0}, "lowest_empty_state_shares": {"O": 0.65, "Si": 0.19, "Hf": 0.02, "Ga": 0.02, "Na": 0.11}, "threshold_shift_V": -1.834, "largest_force_left_eV_per_angstrom": 0.102, "dopants": {"Ga": {"effective_coordination_number": 3.97, "oxygen_bond_angstrom": 1.853, "share_of_its_oxygens_on_Si": 0.75, "share_of_its_oxygens_on_Hf": 0.25}, "Na": {"effective_coordination_number": 4.48, "oxygen_bond_angstrom": 2.385, "share_of_its_oxygens_on_Si": 0.68, "share_of_its_oxygens_on_Hf": 0.44}}, "Si_O_Si_bridges": 42, "oxygens_on_one_Si": 12, "O_O_bonds": 0}, "structure_from_the_learned_potentials": {"cell_angstrom": [10.5, 10.5, 28.0], "elements": "O O Si O Si O O O O O Si Si O O O O O O O Si O O Si O O O O O Si O O O O Si O Si O Si O O Si O O O Si O O O Si O Si Si Si Si Si O O O O O O O O O Si Si Si Si O Si O Si Hf O O O Hf Hf O O O O O O Hf Hf O O O O O O O O O O O O O O O Hf Hf O O Hf Hf O O Hf Hf O O O Hf O O Hf Hf Hf O Hf O O O O O Hf O O Hf Hf O Hf O O O O Hf Hf O O Hf Hf O Ga Na Na O Na Ga O O O Na O Na Na", "tags": "00010011011110000011101100110101000001010110010010111111110011111000000011221221212122212111122122222211211112222122112211212112221121111212111211111111111111", "positions_angstrom": [[3.497, 2.172, 6.125], [4.709, 10.22, 8.452], [0.591, 2.062, 8.487], [7.312, 2.491, 8.596], [2.102, 1.363, 6.136], [1.678, 7.81, 5.028], [0.913, 2.268, 10.07], [4.369, 4.933, 12.549], [9.574, 1.588, 8.144], [9.968, 2.45, 12.195], [7.033, 3.828, 9.456], [10.174, 5.672, 11.924], [5.965, 4.199, 10.616], [1.025, 2.388, 5.47], [9.637, 4.157, 6.218], [4.038, 8.484, 5.68], [7.383, 0.137, 8.094], [5.687, 0.768, 6.285], [4.501, 8.678, 10.698], [5.362, 5.483, 11.407], [9.847, 6.25, 10.42], [10.448, 8.305, 8.76], [4.663, 1.054, 9.464], [8.356, 3.597, 10.449], [1.365, 6.654, 7.408], [8.922, 6.267, 7.839], [7.978, 8.042, 9.511], [2.317, 7.792, 9.68], [2.509, 8.99, 5.786], [3.504, 0.598, 10.492], [2.26, 10.498, 5.26], [5.831, 1.495, 10.52], [4.19, 7.248, 8.056], [8.236, 1.189, 8.962], [9.948, 6.637, 5.493], [6.011, 10.142, 7.427], [7.526, 5.428, 5.799], [3.912, 7.536, 9.665], [5.747, 3.474, 6.2], [2.849, 9.82, 12.7], [4.978, 2.168, 6.74], [8.927, 4.973, 12.661], [0.884, 4.548, 11.718], [4.911, 2.234, 8.383], [9.001, 5.64, 6.347], [5.405, 10.423, 12.363], [5.216, 6.1, 6.16], [1.629, 1.094, 7.684], [0.937, 2.882, 11.627], [0.963, 3.523, 7.847], [3.976, 9.959, 11.612], [9.246, 7.175, 9.244], [5.882, 1.489, 12.174], [4.912, 3.94, 13.765], [10.112, 0.53, 15.094], [4.394, 6.189, 10.341], [6.46, 4.333, 14.078], [3.929, 4.215, 14.95], [6.573, 4.87, 8.253], [2.074, 9.091, 7.338], [7.41, 1.927, 12.514], [8.571, 0.937, 10.494], [2.144, 2.37, 12.541], [4.95, 2.436, 13.057], [8.583, 2.312, 11.454], [6.244, 4.941, 6.646], [4.938, 7.596, 6.688], [1.471, 7.997, 8.334], [6.199, 8.6, 6.96], [1.042, 6.544, 5.809], [1.518, 5.007, 5.525], [0.704, 3.779, 6.245], [9.767, 8.784, 18.795], [4.578, 4.392, 19.16], [6.279, 6.314, 21.157], [9.779, 3.792, 20.967], [6.42, 3.619, 18.662], [8.029, 5.199, 21.449], [8.024, 9.078, 22.903], [7.856, 10.17, 19.214], [6.279, 3.79, 20.965], [8.033, 4.95, 19.299], [2.778, 6.314, 21.159], [8.283, 6.522, 14.991], [4.528, 5.2, 21.449], [1.027, 10.452, 21.435], [8.032, 6.639, 22.969], [0.844, 2.485, 18.864], [9.778, 1.071, 21.149], [0.135, 6.869, 12.937], [6.348, 7.368, 17.13], [5.953, 1.994, 17.496], [2.489, 4.886, 17.267], [4.526, 9.079, 22.907], [4.528, 6.639, 22.972], [8.058, 7.649, 18.979], [6.276, 9.042, 20.954], [4.526, 3.825, 22.918], [9.778, 6.317, 21.147], [4.526, 1.384, 22.964], [9.779, 9.045, 20.952], [6.279, 7.789, 22.54], [0.904, 6.115, 17.409], [2.734, 9.94, 17.277], [2.778, 9.04, 20.953], [7.937, 6.315, 17.348], [9.742, 3.736, 18.895], [1.073, 10.105, 19.405], [8.276, 2.426, 18.483], [1.027, 5.2, 21.448], [9.779, 7.787, 22.534], [1.029, 3.826, 22.92], [1.028, 1.383, 22.966], [3.081, 2.022, 17.785], [2.778, 7.788, 22.54], [2.777, 1.066, 21.148], [8.621, 1.125, 15.548], [4.372, 0.694, 16.895], [9.778, 2.533, 22.547], [6.278, 2.532, 22.546], [3.514, 0.985, 15.132], [1.233, 0.83, 17.802], [8.027, 3.825, 22.922], [9.788, 10.396, 17.629], [2.776, 3.79, 20.964], [4.532, 10.184, 19.241], [0.982, 4.994, 19.345], [4.526, 10.45, 21.433], [1.023, 6.638, 22.97], [6.278, 1.067, 21.151], [7.789, 0.739, 17.436], [2.679, 3.724, 18.829], [8.028, 1.383, 22.968], [2.93, 8.788, 18.942], [4.426, 7.577, 18.858], [6.149, 10.018, 17.065], [1.166, 7.689, 18.654], [1.027, 9.078, 22.906], [10.078, 7.498, 14.824], [8.028, 10.453, 21.434], [0.474, 0.658, 13.742], [0.616, 1.451, 16.054], [6.17, 8.666, 18.698], [2.778, 2.532, 22.543], [1.214, 6.63, 15.507], [7.497, 5.711, 13.497], [2.376, 5.681, 13.587], [8.044, 3.348, 15.301], [6.782, 4.648, 17.059], [6.888, 8.582, 11.307], [2.301, 0.834, 13.651], [6.47, 6.454, 12.103], [9.945, 9.398, 15.126], [9.809, 4.836, 17.22], [4.669, 5.681, 16.671], [9.698, 7.471, 17.045], [8.597, 8.779, 7.274], [2.282, 3.067, 15.638]]}, "structure_after_r2SCAN": {"cell_angstrom": [10.5, 10.5, 28.0], "elements": "O O Si O Si O O O O O Si Si O O O O O O O Si O O Si O O O O O Si O O O O Si O Si O Si O O Si O O O Si O O O Si O Si Si Si Si Si O O O O O O O O O Si Si Si Si O Si O Si Hf O O O Hf Hf O O O O O O Hf Hf O O O O O O O O O O O O O O O Hf Hf O O Hf Hf O O Hf Hf O O O Hf O O Hf Hf Hf O Hf O O O O O Hf O O Hf Hf O Hf O O O O Hf Hf O O Hf Hf O Ga Na Na O Na Ga O O O Na O Na Na", "tags": "00010011011110000011101100110101000001010110010010111111110011111000000011221221212122212111122122222211211112222122112211212112221121111212111211111111111111", "positions_angstrom": [[3.497, 2.172, 6.125], [4.709, 10.22, 8.452], [0.591, 2.062, 8.487], [7.317, 2.48, 8.531], [2.102, 1.363, 6.136], [1.678, 7.81, 5.028], [0.858, 2.178, 10.082], [4.131, 4.661, 12.444], [9.574, 1.588, 8.144], [9.825, 2.35, 12.234], [6.925, 3.754, 9.432], [10.133, 5.513, 11.84], [5.736, 4.021, 10.492], [1.025, 2.388, 5.47], [9.637, 4.157, 6.218], [4.038, 8.484, 5.68], [7.383, 0.137, 8.094], [5.687, 0.768, 6.285], [4.531, 8.572, 10.6], [5.124, 5.266, 11.334], [9.913, 6.115, 10.329], [10.448, 8.305, 8.76], [4.652, 1.026, 9.453], [8.159, 3.486, 10.517], [1.365, 6.654, 7.408], [8.922, 6.267, 7.839], [8.003, 7.977, 9.574], [2.29, 7.777, 9.679], [2.509, 8.99, 5.786], [3.492, 0.544, 10.471], [2.26, 10.498, 5.26], [5.859, 1.342, 10.493], [4.19, 7.248, 8.056], [8.236, 1.189, 8.962], [9.948, 6.637, 5.493], [6.011, 10.142, 7.427], [7.526, 5.428, 5.799], [3.86, 7.438, 9.647], [5.747, 3.474, 6.2], [2.684, 9.501, 12.444], [4.978, 2.168, 6.74], [8.821, 4.875, 12.513], [0.822, 4.351, 11.72], [4.911, 2.234, 8.383], [9.001, 5.64, 6.347], [5.316, 10.214, 12.324], [5.216, 6.1, 6.16], [1.629, 1.094, 7.684], [0.811, 2.696, 11.664], [0.963, 3.523, 7.847], [3.909, 9.806, 11.514], [9.278, 7.136, 9.251], [5.796, 1.268, 12.144], [4.677, 3.642, 13.639], [9.748, -0.076, 14.838], [4.18, 6.039, 10.297], [6.244, 3.991, 13.885], [3.681, 3.834, 14.823], [6.573, 4.87, 8.253], [2.074, 9.091, 7.338], [7.302, 1.721, 12.556], [8.536, 0.876, 10.483], [1.887, 2.031, 12.64], [4.739, 2.154, 12.927], [8.447, 2.194, 11.49], [6.244, 4.941, 6.646], [4.938, 7.596, 6.688], [1.471, 7.997, 8.334], [6.199, 8.6, 6.96], [1.042, 6.544, 5.809], [1.518, 5.007, 5.525], [0.704, 3.779, 6.245], [9.317, 7.984, 18.58], [4.114, 3.542, 18.936], [5.811, 5.383, 20.926], [9.311, 2.86, 20.736], [5.969, 2.804, 18.42], [7.561, 4.268, 21.218], [7.556, 8.147, 22.672], [7.409, 9.308, 18.958], [5.811, 2.859, 20.734], [7.582, 4.072, 19.093], [2.31, 5.382, 20.928], [7.996, 6.003, 14.894], [4.06, 4.269, 21.218], [0.559, 9.52, 21.204], [7.564, 5.708, 22.738], [0.374, 1.627, 18.633], [9.31, 0.14, 20.918], [0.106, 6.657, 12.877], [5.931, 6.586, 16.858], [5.502, 1.182, 17.26], [2.012, 4.004, 17.06], [4.058, 8.148, 22.676], [4.06, 5.707, 22.741], [7.601, 6.799, 18.751], [5.808, 8.111, 20.723], [4.059, 2.894, 22.687], [9.31, 5.386, 20.916], [4.058, 0.452, 22.733], [9.311, 8.114, 20.721], [5.811, 6.858, 22.309], [0.473, 5.272, 17.267], [2.283, 9.11, 17.022], [2.31, 8.109, 20.722], [7.523, 5.543, 17.103], [9.278, 2.89, 18.66], [0.615, 9.254, 19.152], [7.819, 1.592, 18.219], [0.559, 4.268, 21.217], [9.311, 6.856, 22.303], [0.561, 2.894, 22.689], [0.56, 0.452, 22.735], [2.65, 1.16, 17.619], [2.31, 6.857, 22.309], [2.309, 0.135, 20.917], [8.216, 0.4, 15.297], [3.941, -0.125, 16.698], [9.31, 1.602, 22.316], [5.81, 1.601, 22.314], [3.111, 0.336, 14.955], [0.788, 0.008, 17.549], [7.559, 2.894, 22.691], [9.34, 9.613, 17.403], [2.308, 2.858, 20.733], [4.079, 9.31, 19.006], [0.509, 4.117, 19.125], [4.058, 9.519, 21.202], [0.555, 5.707, 22.738], [5.81, 0.135, 20.92], [7.361, -0.081, 17.188], [2.217, 2.847, 18.616], [7.56, 0.452, 22.737], [2.468, 7.937, 18.691], [3.957, 6.722, 18.532], [5.717, 9.207, 16.828], [0.741, 6.814, 18.533], [0.559, 8.147, 22.675], [9.833, 6.9, 14.762], [7.56, 9.522, 21.203], [0.059, 0.101, 13.444], [0.235, 0.797, 15.828], [5.721, 7.829, 18.447], [2.31, 1.601, 22.312], [0.92, 5.956, 15.448], [7.281, 5.362, 13.333], [2.206, 5.332, 13.63], [7.582, 2.655, 15.145], [6.347, 3.87, 16.853], [6.81, 8.373, 11.344], [1.898, 0.317, 13.484], [6.251, 6.208, 12.022], [9.734, 8.794, 14.955], [9.338, 4.052, 16.999], [4.187, 5.042, 16.715], [9.333, 6.727, 16.9], [8.594, 8.787, 7.339], [2.086, 2.444, 15.37]]}, "run_times": ["melt and quench of 2 cells with the learned potential PET-MAD, 64 runs (158 atoms): 2,685 to 6,241 s each on 4 vCPUs (AMD EPYC, Intel Xeon).", "r²SCAN relaxation, 125 runs (158 atoms): 138 to 780 s each on 16 vCPUs (AMD EPYC, Intel Xeon).", "HSE06 single point, 4 runs (158 atoms): 514 to 1,085 s each on 16 vCPUs (AMD EPYC, Intel Xeon)."]}